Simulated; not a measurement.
{"formula": "Mg2V2O7", "space_group": "P2_1/c", "property": "phonon spectrum", "method": {"name": "harmonic phonons by finite displacements in r²SCAN", "program": "The DFT code for the forces and phonopy 4.13 for the interpolation, with our own scripts for the force constants and sums", "known_error": "In our tests of r²SCAN on insulators without moments, the highest optical frequency at Γ, without any longitudinal shift, was typically 1.3% from the measured one (91 crystals) and the entropy at 298 K 1.2% (62), with nine in ten within about 6 and 4%, but one soft polar mode was 30% too low."}, "notes": ["The force constants are from frozen waves at 8 distinct wavevectors, on a superlattice that is at least 13 Å across.", "The LO–TO splitting is from Born charges and ε∞ found by perturbation theory with r²SCAN.", "The optical frequencies at Γ are without the shift of the longitudinal modes.", "The sums over the modes are given whether or not the crystal survives to each temperature, and leave out anharmonicity and thermal expansion.", "An instability between the calculated wavevectors could be missed, as could a weak one to a uniform strain.", "The Debye temperature is that of a Debye spectrum with the same mean frequency, and can lie far from the usual one, which rests on the sound waves.", "The dispersion's lines are in the reciprocal axes of the conventional cell, and run from Γ up to the wave that doubles the primitive cell. A point with * is interpolated, which is least sure for the lowest branches, and can make a real mode imaginary. At ζ = 0 the longitudinal modes have their shift for that direction. Only the lowest and the highest modes are listed, and … stands for the rest.", "Wavevectors q are in the reciprocal axes of the conventional cell.", "The remaining notes are on the crystal's structure and ground state.", "In our tests on thirteen oxides of pentavalent V, the gap in r²SCAN was from 13% narrower than the measured one to 30% wider, and more often wider."], "values": {"has_imaginary_modes": false, "highest_frequency_cm-1": 1025, "optical_frequencies_at_gamma_cm-1": [118, 119, 120, 121, 130, 131, 136, 136, 138, 146, 151, 153, 160, 164, 169, 174, 179, 185, 187, 198, 202, 208, 209, 212, 215, 216, 223, 223, 228, 236, 237, 237, 246, 246, 250, 252, 256, 266, 272, 273, 273, 276, 280, 284, 290, 296, 298, 303, 308, 315, 318, 318, 321, 321, 323, 325, 327, 331, 332, 344, 346, 347, 352, 352, 354, 362, 364, 364, 366, 370, 373, 385, 385, 388, 388, 392, 393, 394, 403, 411, 412, 412, 413, 425, 431, 432, 435, 440, 441, 445, 446, 454, 457, 465, 466, 466, 475, 578, 580, 602, 610, 643, 652, 672, 686, 821, 821, 825, 834, 838, 844, 853, 856, 861, 863, 868, 891, 891, 895, 902, 902, 916, 923, 926, 930, 969, 985, 994, 999], "highest_longitudinal_frequency_at_gamma_cm-1": 1025, "frequencies_at_zone_boundary_cm-1": {"q = (0, 0, 1/2)": [67, 67, 76, 76, 115, 115, 124, 124, 134, 134, 143, 143, 150, 150, 157, 157, 160, 160, 173, 173, 182, 182, 199, 199, 213, 213, 216, 216, 219, 219, 227, 227, 232, 232, 245, 245, 249, 249, 260, 260, 269, 269, 275, 275, 277, 277, 287, 287, 298, 298, 300, 300, 308, 308, 314, 314, 323, 323, 326, 326, 338, 338, 345, 345, 348, 348, 360, 360, 365, 365, 371, 371, 374, 374, 378, 378, 389, 389, 396, 396, 408, 408, 414, 414, 416, 416, 426, 426, 435, 435, 443, 443, 451, 451, 454, 454, 465, 465, 473, 473, 593, 593, 598, 598, 649, 649, 692, 692, 827, 827, 838, 838, 842, 842, 855, 855, 869, 869, 884, 884, 892, 892, 909, 909, 924, 924, 928, 928, 980, 980, 1007, 1007], "q = (0, 1/2, 0)": [79, 79, 82, 82, 115, 115, 124, 124, 135, 135, 140, 140, 148, 148, 157, 157, 162, 162, 170, 170, 181, 181, 195, 195, 204, 204, 207, 207, 215, 215, 232, 232, 236, 236, 239, 239, 252, 252, 268, 268, 268, 268, 280, 280, 282, 282, 288, 288, 293, 293, 301, 301, 307, 307, 322, 322, 323, 323, 330, 330, 338, 338, 344, 344, 348, 348, 352, 352, 367, 367, 371, 371, 377, 377, 379, 379, 390, 390, 393, 393, 403, 403, 408, 408, 414, 414, 435, 435, 438, 438, 445, 445, 450, 450, 453, 453, 466, 466, 472, 472, 582, 582, 605, 605, 638, 638, 708, 708, 828, 828, 837, 837, 840, 840, 850, 850, 872, 872, 895, 895, 900, 900, 907, 907, 918, 918, 925, 925, 972, 972, 1017, 1017], "q = (0, 1/2, 1/2)": [91, 91, 98, 98, 102, 102, 102, 102, 135, 135, 150, 150, 158, 158, 159, 159, 166, 166, 171, 171, 178, 178, 199, 199, 200, 200, 216, 216, 223, 223, 223, 223, 237, 237, 240, 240, 250, 250, 259, 259, 260, 260, 266, 266, 283, 283, 284, 284, 293, 293, 296, 296, 312, 312, 315, 315, 324, 324, 327, 327, 344, 344, 347, 347, 357, 357, 360, 360, 364, 364, 373, 373, 380, 380, 380, 380, 389, 389, 395, 395, 399, 399, 404, 404, 422, 422, 426, 426, 442, 442, 443, 443, 448, 448, 457, 457, 463, 463, 475, 475, 595, 595, 605, 605, 643, 643, 697, 697, 824, 824, 828, 828, 847, 847, 848, 848, 872, 872, 888, 888, 896, 896, 908, 908, 920, 920, 928, 928, 977, 977, 1013, 1013], "q = (1/2, 0, 0)": [94, 96, 99, 99, 121, 124, 127, 142, 144, 146, 147, 147, 152, 155, 163, 164, 164, 171, 177, 180, 186, 190, 194, 196, 203, 205, 208, 211, 214, 219, 225, 226, 229, 232, 232, 237, 252, 252, 256, 260, 266, 273, 273, 277, 280, 281, 285, 290, 293, 294, 300, 303, 305, 312, 312, 320, 321, 323, 327, 329, 331, 339, 348, 351, 352, 357, 357, 362, 362, 363, 373, 376, 376, 378, 381, 383, 386, 394, 395, 396, 400, 406, 406, 415, 419, 421, 421, 429, 433, 442, 443, 445, 449, 452, 453, 458, 467, 471, 472, 478, 579, 584, 601, 609, 658, 666, 672, 675, 814, 817, 824, 825, 829, 840, 846, 854, 860, 864, 886, 889, 900, 901, 907, 907, 921, 944, 944, 965, 972, 985, 992, 997], "q = (1/2, 0, 1/2)": [99, 99, 108, 108, 125, 125, 130, 130, 144, 144, 150, 150, 154, 154, 160, 160, 168, 168, 181, 181, 187, 187, 204, 204, 206, 206, 210, 210, 212, 212, 223, 223, 238, 238, 240, 240, 252, 252, 254, 254, 260, 260, 270, 270, 280, 280, 282, 282, 291, 291, 301, 301, 307, 307, 313, 313, 324, 324, 328, 328, 335, 335, 342, 342, 350, 350, 354, 354, 364, 364, 377, 377, 386, 386, 389, 389, 392, 392, 399, 399, 404, 404, 414, 414, 416, 416, 426, 426, 431, 431, 446, 446, 450, 450, 453, 453, 462, 462, 478, 478, 594, 594, 599, 599, 656, 656, 680, 680, 815, 815, 822, 822, 839, 839, 854, 854, 870, 870, 878, 878, 893, 893, 910, 910, 925, 925, 954, 954, 984, 984, 996, 996], "q = (1/2, 1/2, 0)": [103, 103, 114, 114, 121, 121, 124, 124, 127, 127, 145, 145, 155, 155, 169, 169, 174, 174, 182, 182, 188, 188, 198, 198, 202, 202, 209, 209, 221, 221, 223, 223, 227, 227, 238, 238, 250, 250, 261, 261, 268, 268, 271, 271, 280, 280, 291, 291, 294, 294, 304, 304, 305, 305, 311, 311, 318, 318, 320, 320, 328, 328, 341, 341, 351, 351, 365, 365, 366, 366, 370, 370, 380, 380, 382, 382, 385, 385, 395, 395, 403, 403, 417, 417, 425, 425, 430, 430, 442, 442, 445, 445, 460, 460, 463, 463, 466, 466, 478, 478, 583, 583, 606, 606, 653, 653, 672, 672, 818, 818, 824, 824, 832, 832, 850, 850, 869, 869, 890, 890, 894, 894, 907, 907, 921, 921, 950, 950, 975, 975, 1006, 1006], "q = (1/2, 1/2, 1/2)": [108, 108, 118, 118, 125, 125, 131, 131, 137, 137, 144, 144, 150, 150, 162, 162, 169, 169, 170, 170, 185, 185, 198, 198, 206, 206, 217, 217, 217, 217, 225, 225, 238, 238, 240, 240, 255, 255, 263, 263, 265, 265, 268, 268, 269, 269, 286, 286, 298, 298, 301, 301, 310, 310, 313, 313, 317, 317, 318, 318, 329, 329, 334, 334, 347, 347, 360, 360, 367, 367, 374, 374, 374, 374, 383, 383, 393, 393, 395, 395, 414, 414, 418, 418, 421, 421, 430, 430, 440, 440, 448, 448, 455, 455, 461, 461, 470, 470, 473, 473, 596, 596, 603, 603, 653, 653, 670, 670, 818, 818, 830, 830, 845, 845, 847, 847, 858, 858, 878, 878, 898, 898, 907, 907, 916, 916, 952, 952, 986, 986, 1001, 1001]}, "dispersion_cm-1": {"(ζ, 0, 0)": {"ζ = 0": [0, 0, 0, 118, 119, 120, 121, 130, 131, 135, 136, 138, 146, 151, 153, 160, 164, "…", 968, 969, 986, 994, 999], "ζ = 1/4*": [49, 52, 92, 117, 118, 124, 129, 130, 133, 136, 138, 143, 147, 154, 159, "…", 966, 971, 986, 993, 998], "ζ = 1/2": [94, 96, 99, 99, 121, 124, 127, 142, 144, 146, 147, 147, 152, 155, 163, 164, "…", 965, 972, 985, 992, 997]}, "(0, ζ, 0)": {"ζ = 0": [0, 0, 0, 118, 119, 120, 121, 130, 131, 135, 136, 138, 146, 151, 153, 160, 164, "…", 930, 969, 985, 999, 1025], "ζ = 1/4*": [41, 43, 71, 109, 116, 117, 124, 127, 128, 129, 136, 138, 141, 148, 158, "…", 928, 970, 978, 1007, 1023], "ζ = 1/2": [79, 79, 82, 82, 115, 115, 125, 125, 135, 135, 140, 140, 148, 148, 157, 157, 162, 162, 170, 170, 181, 181, 195, 195, 204, 204, 207, 207, 215, 215, "…", 907, 907, 918, 918, 925, 925, 972, 972, 1017, 1017]}, "(0, 0, ζ)": {"ζ = 0": [0, 0, 0, 118, 119, 120, 121, 130, 131, 135, 136, 138, 147, 151, 153, 160, 164, "…", 930, 969, 994, 999, 1010], "ζ = 1/4*": [34, 39, 64, 97, 105, 120, 126, 129, 134, 136, 142, 143, 146, 149, 151, "…", 929, 972, 989, 1003, 1009], "ζ = 1/2": [67, 67, 76, 76, 115, 115, 124, 124, 134, 134, 143, 143, 150, 150, 157, 157, 160, 160, 173, 173, 182, 182, 199, 199, 213, 213, 216, 216, 219, 219, "…", 909, 909, 924, 924, 928, 928, 980, 980, 1007, 1007]}}, "density_of_states": {"bin_width_cm-1": 100, "percent_of_modes": [2, 16, 20, 22, 15, 2, 4, 0, 11, 6, 1]}, "mean_frequency_cm-1": 423, "mean_frequency_by_element_cm-1": {"Mg": 308, "V": 414, "O": 458}, "debye_temperature_of_the_mean_frequency_K": 811, "widest_gap_cm-1": 96, "branch_groups": [{"branches": 100, "range_cm-1": [0, 482], "kinetic_energy_percent": {"O": 60, "Mg": 24, "V": 16}}, {"branches": 4, "range_cm-1": [578, 610], "kinetic_energy_percent": {"O": 69, "V": 29}}, {"branches": 4, "range_cm-1": [638, 731], "kinetic_energy_percent": {"O": 72, "V": 26}}, {"branches": 24, "range_cm-1": [814, 1025], "kinetic_energy_percent": {"O": 76, "V": 23}}], "zero_point_energy_meV_per_atom": 78.6, "vibrational_free_energy_meV_per_atom": {"50 K": 79, "100 K": 78, "200 K": 71, "298 K": 57, "600 K": -18, "1000 K": -171}, "vibrational_entropy_J_per_K_mol_atoms": {"50 K": 0.6, "100 K": 3.1, "200 K": 10.0, "298 K": 16.3, "600 K": 30.5, "1000 K": 42.4}, "isochoric_heat_capacity_J_per_K_mol_atoms": {"50 K": 1.6, "100 K": 6.3, "200 K": 13.7, "298 K": 17.7, "600 K": 22.4, "1000 K": 24.0}, "isochoric_specific_heat_at_298_K_J_per_g_K": 0.743, "mean_on_site_force_constant_N_per_m": {"Mg": 152, "V": 787, "O": 263}, "rms_displacement_along_one_axis_at_298_K_Å": {"Mg": 0.078, "V": 0.066, "O": 0.086}, "rms_displacement_along_one_axis_at_0_K_Å": {"Mg": 0.051, "V": 0.038, "O": 0.058}, "rms_displacement_by_axis_at_298_K_Å": {"Mg": {"a": 0.08, "b": 0.078, "c": 0.076}, "V": {"a": 0.067, "b": 0.063, "c": 0.068}, "O": {"a": 0.089, "b": 0.084, "c": 0.086}}}, "measured": ["Measured on Mg2V2O7 (triclinic, P-1): heat capacity 18.497 J/(K·mol of atoms) (298 K).", "Measured on Mg2V2O7 (phase not stated): heat capacity 48.63 cal/(mol K) (298 K).", "Measured on Mg2V2O7 (triclinic, P-1): standard entropy 200.4 J/(mol K) (298 K).", "Measured on Mg2V2O7 (phase not stated): standard entropy 200 J/(mol K) (298 K)."], "structure": {"cell": {"a": 6.602, "b": 8.388, "c": 9.457, "beta": 100.71}, "sites": [["Mg", "4e", 0.1469, 0.1215, 0.4637], ["Mg", "4e", 0.3077, 0.1105, 0.1811], ["V", "4e", 0.1931, 0.02, 0.8143], ["V", "4e", 0.3595, 0.7419, 0.0308], ["O", "4e", 0.0288, 0.0781, 0.2472], ["O", "4e", 0.149, 0.6216, 0.9956], ["O", "4e", 0.1718, 0.1309, 0.9598], ["O", "4e", 0.2519, 0.1406, 0.6845], ["O", "4e", 0.3226, 0.6278, 0.652], ["O", "4e", 0.3917, 0.6297, 0.3767], ["O", "4e", 0.4295, 0.1307, 0.399]], "relaxed_in": "r²SCAN", "starting_structure": "a measured one from the Crystallography Open Database"}, "ground_state": {"method": "r²SCAN", "program": "dft", "energy_above_hull_meV_per_atom": 0, "magnetic_order": "none"}, "notes_on_the_results": {"notes": ["The zone's boundary is listed only where a wave doubles the cell. The softest mode there has 42% of its kinetic energy on O, 40% on V and 19% on Mg, and moves the atoms mostly along a."]}, "run_times": {"this_property": ["r²SCAN single point, 298 runs: from 17 s (44 atoms, 32 k-points) to 86 s (88 atoms, 16 k-points) on 16 vCPUs, summing to 3.9 h.", "r²SCAN DFPT permittivity and Born charges with their ground state (44 atoms, 24 k-points, further k-points of its own for the field's response): 33 s on 16 vCPUs (AMD EPYC).", "phonopy, phonon spectrum and thermal properties from given force constants (44 atoms): 14 s on 4 vCPUs (AMD EPYC).", "phonopy, phonon density of states from given force constants (44 atoms): 5 s on 4 vCPUs (AMD EPYC).", "phonopy, phonon dispersion from given force constants (44 atoms): 3 s on 4 vCPUs (AMD EPYC).", "Together these used 62 vCPU-hours."]}}